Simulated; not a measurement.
{"formula": "La3Fe2Sn7", "space_group": "Cmmm", "property": "relaxed structure and formation energy", "method": {"name": "r²SCAN", "program": "dft", "known_error": "On magnetic metals in our tests, it missed measured formation enthalpies by 0.08 eV per atom and volumes by 2% on average. Its competing phases and elements may have used any of our builds. Put on one zero, their energies agreed within 0.13 meV per atom in nine of ten, but about one magnetic run in fifty ended in another state."}, "notes": ["A learned potential took the relaxation's first steps, and DFT finished it. No distortion of lower symmetry was looked for, except any that an order of spins or orbitals brings, so the crystal may be unstable against one.", "The values with spin–orbit coupling rest on a further run, with no atom moved and the spins started along c. All the others leave it out.", "The hull is built from a list of measured and predicted phases of these elements, in the same method. Most of those were relaxed by a learned potential and then loosely by DFT, which in a few left the potential's cell as it was.", "In our tests the cohesive energies of 22 transition metals missed by 0.4 eV per atom on average, and a compound carries its elements' errors in proportion.", "The states at the Fermi level are averaged over about 0.1 eV.", "A label such as La1 counts that element's sites, in the structure's order.", "The formation energy is relative to double hcp La, ferromagnetic bcc Fe and grey Sn.", "Our list of phases has no other structure of this formula, so none was compared.", "r²SCAN puts the magnetic metals Cr, Fe and Co too low in energy beside many of their compounds, so one that has been made can seem unstable, most of all where that element is among its competing phases. In our tests, the formation energies of CoSb, Co₂P, Zr₂Co, HfCo₂, FeGe, FeSi and Cr₃Si lay about 0.1 to 0.2 eV per atom above measured ones, but those of Pt's alloys with Cr or Fe (CrPt₃, FePt, FePt₃ and Fe₃Pt) lay about as far below. r²SCAN puts grey tin, the reference for Sn, about 0.1 eV per atom too far below white tin, the metal (against the real difference in Mehl et al., arXiv:2010.07168). So a metal's formation energy can be about 0.1 eV too high for each Sn atom, as our fit to measured intermetallics also finds, with a wide scatter. That changes its energy above the hull only where elemental Sn is a competing phase.", "r²SCAN can give a metal moments that are too large, or that the real one lacks, and can choose the wrong order."], "caution": "Some of these results are doubtful; see the notes after them.", "structure": {"cell": {"a": 4.692, "b": 27.876, "c": 4.701}, "sites": [["La", "2a", 0, 0, 0], ["La", "4j", 0, 0.3163, 0.5], ["Fe", "4i", 0, 0.1274, 0], ["Sn", "2c", 0.5, 0, 0.5], ["Sn", "4i", 0, 0.2187, 0], ["Sn", "4i", 0, 0.4112, 0], ["Sn", "4j", 0, 0.089, 0.5]], "relaxed_in": "r²SCAN", "before_relaxation": {"source": "a calculated one from the Alexandria database", "space_group": "Cmmm", "cell": {"a": 4.691, "b": 27.707, "c": 4.68}, "sites": [["La", "2a", 0, 0, 0], ["La", "4j", 0, 0.3152, 0.5], ["Fe", "4i", 0, 0.1258, 0], ["Sn", "2c", 0.5, 0, 0.5], ["Sn", "4i", 0, 0.217, 0], ["Sn", "4i", 0, 0.4093, 0], ["Sn", "4j", 0, 0.0902, 0.5]]}}, "values": {"formation_energy_eV_per_atom": -0.481, "energy_above_hull_meV_per_atom": 74, "cohesive_energy_eV_per_atom": 4.14, "band_gap_eV": 0.0, "states_at_fermi_level_per_eV_per_atom": 0.55, "unenhanced_sommerfeld_coefficient_mJ_per_K2_per_mol_of_atoms": 1.29, "density_g_per_cm3": 7.34, "volume_Å3_per_atom": 25.62, "magnetic_order": "antiferromagnetic", "kind_of_order_is_decided_in_this_method": true, "net_moment_μB_per_formula_unit": 0.0, "formation_energy_with_spin_orbit_eV_per_atom": -0.483, "band_gap_with_spin_orbit_eV": 0.0, "states_at_fermi_level_with_spin_orbit_per_eV_per_atom": 0.55, "dimensions_of_bonding": 3, "is_polar": false, "nearest_neighbours_Å": {"Fe–Sn": 2.54, "La–Sn": 3.32}, "neighbours": {"La1": "12 Sn (4 at 3.32, 4 at 3.41 and 4 at 3.42 Å) and 2 Fe at 3.55 Å", "La2": "10 Sn at 3.46 to 3.59 Å and 4 Fe at 3.67 Å", "Fe": "5 Sn (1 at 2.54 and 4 at 2.58 Å) and 5 La (1 at 3.55 and 4 at 3.67 Å)", "Sn1": "4 La at 3.32 Å and 8 Sn at 3.41 Å [cuboctahedron]", "Sn2": "1 Fe at 2.54 Å, 2 Sn at 2.92 Å and 6 La (4 at 3.46 and 2 at 3.59 Å)", "Sn3 and Sn4": "2 Fe at 2.58 Å (131° apart), 6 Sn at 3.32 to 3.41 Å and 4 La at 3.41 to 3.54 Å"}, "lowest_mixture_of_other_formulas": [{"formula": "La3Sn7", "space_group": "Cmmm", "share_of_atoms": 0.833, "formation_energy_eV_per_atom": -0.666, "structure_is_from": "the Materials Project"}, {"formula": "Fe", "share_of_atoms": 0.167}], "energy_above_that_mixture_meV_per_atom": 74}, "notes_on_the_results": {"notes": ["The relaxed crystal is itself among the listed phases, one built by analogy with a form of La₃Ni₂Sn₇.", "In its magnetic order, a distortion shifts atoms by up to 0.02 Å, which is averaged out in the structure that is given."]}, "run_times": {"relaxation_and_ground_state": ["The learned potential PET-OMat, first guess at the structure, which DFT may not use (12 atoms): 10 s on 4 vCPUs (AMD EPYC).", "r²SCAN single point, 2 runs (12 atoms): 17 s (30 k-points, spin-polarised) and 20 s (243 k-points, light settings) on 4 vCPUs (AMD EPYC).", "r²SCAN single point, 26 runs (spin-polarised): from 15 s (12 atoms, 160 k-points, light settings) to 71 s (24 atoms, 120 k-points, light settings) on 16 vCPUs, summing to 11 min.", "r²SCAN relaxation, 2 runs (spin-polarised, 5 steps): 21 s (12 atoms, 120 k-points) and 29 s (24 atoms, 60 k-points) on 16 vCPUs (AMD EPYC).", "r²SCAN single point with band energies (24 atoms, 168 k-points, bands at 126 k-points, spin-polarised): 2.3 min on 16 vCPUs (AMD EPYC).", "r²SCAN single point with density of states (24 atoms, 30 k-points, 240-point k-mesh for the density of states, spin-polarised): 51 s on 16 vCPUs (Intel Xeon).", "r²SCAN+SOC single point with density of states (24 atoms, 30 k-points, 240-point k-mesh for the density of states): 3.5 min on 16 vCPUs (AMD EPYC).", "Together these used 4.9 vCPU-hours."]}}